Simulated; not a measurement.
{"formula": "Mg2NF", "space_group": "I4_1/amd", "property": "point defect", "of": {"defect": "S on F's site"}, "method": {"name": "r²SCAN supercell at one k-point, searched from several starting structures in PBEsol, relaxed in VASP, given its energies by single points in our DFT code, corrected for its size, and set against HSE06's band edges", "program": "VASP 6.6.1 for the supercells' structures, with our DFT code for their energies, our DFT code for the band edges and the permittivity, and pydefect 0.10.1 for the correction", "known_error": "Twenty-four acceptors' levels were 0.26 eV from measured ones on average, and mostly too deep, and localised holes were up to 0.8 eV too deep; formation energies were 0.5 eV off for Schottky and Frenkel pairs, nearly all in halides, and a like calculation of neutral oxygen vacancies was 0.8 eV off. All those tests but the oxygen vacancies' had VASP's energies for the supercells, and not our DFT code's. The cells weren't relaxed again in our DFT code, which would usually change the energies only slightly. A capture's relaxation and emission peak are more sensitive to that."}, "notes": ["Charges from +3 to −1 were calculated, in a supercell of 72 atoms whose images lie 10.1 Å apart. There, at one mean-value k-point, away from Γ, VASP relaxed 18 defect structures with PBEsol, and then, with r²SCAN, the best at each charge that the defect held. A relaxation stops, often at its first step in the second functional, once it is predicted to gain under 4 meV more in the first or 8 meV in the second, and that gain is counted. One that runs out of steps may have up to 50 meV left. The size correction (after Kumagai and Oba) uses a static permittivity of 9.0 to 12.5 by axis.", "F₂ and N₂ are taken as no richer than at 1000 K and 1 bar, and all else is at 0 K.", "The remaining notes are on the crystal's structure and ground state.", "The gap in r²SCAN is typically 20 to 30% too narrow, by our tests."], "caution": "Some of these results are doubtful; see the notes after them.", "structure": {"origin_choice": 2, "cell": {"a": 4.173, "c": 10.054}, "sites": [["Mg", "8e", 0, 0.25, 0.0874], ["N", "4a", 0, 0.75, 0.125], ["F", "4b", 0, 0.25, 0.375]], "relaxed_in": "r²SCAN", "starting_structure": "a calculated one from the Materials Project"}, "values": {"host_band_gap_eV": 3.6, "stable_charges": [0, -1], "further_charges_may_be_stable": true, "transition_levels": [{"charges": "0/-1", "above_valence_band_eV": 1.41, "below_conduction_band_eV": 2.19, "kind": "hole localised at the defect"}], "formation_energy_with_fermi_level_at_valence_band_top_eV": {"0": 3.17, "-1": 4.58}, "formation_energy_with_fermi_level_in_mid_gap_eV": 2.78, "growth_for_these_energies": {"favours_the_defect": "most", "chemical_potentials_from_elements_at_0_K_eV": {"S": -2.5, "F": -5.37}, "in_equilibrium_with": ["N₂ gas at 1000 K and 1 bar", "solid Mg₃NF₃ from the Materials Project", "solid MgS from the Materials Project"]}, "unpaired_electrons": {"0": 1, "-1": 0}, "capture_of_a_carrier": {"charge_before": 0, "captures": "electron", "zero_phonon_line_eV": 2.19, "relaxation_energy_eV": 0.84, "mean_phonon_energy_meV": 59, "huang_rhys_factor": 14.1, "classical_barrier_to_nonradiative_capture_eV": 0.55, "emission_peak_if_radiative_eV": 1.36, "emission_width_at_300_K_eV": 0.58}}, "ground_state": {"method": "r²SCAN", "program": "our DFT code", "energy_above_hull_meV_per_atom": 4, "magnetic_order": "none"}, "notes_on_the_results": {"notes": ["Aligned by the mean electrostatic potential, HSE06's valence-band top lies 0.63 eV below r²SCAN's, and its conduction-band bottom 0.07 eV above r²SCAN's, whose gap is 2.90 eV with the supercell's settings. Unless it is said below, a deep level stays put while those edges move, so its depth changes by that edge's shift.", "The formation energies and levels are from single points in our DFT code with r²SCAN, at the same k-point, on the structures that VASP relaxed: the perfect cell's and the defect's at charges of +2, +1, 0 and −1, and also as the trapped hole distorts it. The elements' energies are our DFT code's too, as the chemical potentials are. The structures, the spins, the orbitals that decide which states count and the relaxation that follows a capture are VASP's. So are r²SCAN's own gap and band edges above, and the energy by which the perfect crystal traps a carrier, which therefore compares only roughly with the energies here. Any other structure's energy is VASP's, plus the two codes' difference at the nearest of those charges.", "At the level (0/−1) the hole is localised on and around one N (one with 6 Mg neighbours). Its energy is taken from the orbital that it empties, in the distorted cell with that orbital filled, since r²SCAN would spread it out, and moves with the valence-band top from r²SCAN to HSE06. It isn't known whether the defect can turn positive, since no starting structure put a second hole into the first one's distortion.", "At a charge of −1, it has 6 Mg at 2.29 to 2.73 Å, where F had 6 Mg at 2.12 to 2.89 Å. At a charge of 0 the defect has the localised hole. 39% of its orbital is on one N, with 28% on one S and 16% on another N, up to 5.8 Å away. The first N's 6 bonds to Mg, of 2.07 to 2.21 Å, lengthen by between 0.03 and 0.08 Å.", "These energies put the crystal 4 meV per atom above its competing phases of other formulas, which is within the functional's error, so it is taken as level with them, which narrows the chemical potentials' range or fixes them.", "At a charge of 0 the defect can capture an electron from the conduction-band bottom, which frees 2.19 eV. The atoms then move, by 1.4 amu^½ Å in mass-weighted distance, and give 0.84 eV to phonons, so the emission peaks at 1.36 eV. Of that relaxation, 0.39 eV is the correction for the cell's size, mostly for the ions' polarisation beyond it. The motion and its forces are only those within the cell. By the forces that set off that motion, the phonons' mean energy is 59 meV, and so the Huang–Rhys factor is 14. That makes the band 0.52 eV wide at half its height in the cold, and 0.58 eV at 300 K. The two states' parabolas cross 0.55 eV up, which is the classical barrier to capture without light. Any error in HSE06's gap passes into these energies. Stiff modes rule the phonons' mean energy, so the Huang–Rhys factor is a lower bound. In our tests in GaN, this method's emission peaks were 0.15 to 0.9 eV too low.", "At a charge of +1, r²SCAN's own state would be stable. It is left out, since this method can't put a further hole's energy on the same footing as the trapped first one's, so the defect may well turn positive.", "These further numbers aren't settled. A state at a charge of +1 isn't counted, since this method can't put a further, loosely held hole on the same footing as the trapped first one. If it is counted, then by r²SCAN's own states, at +3, +2, +1, 0 and −1, without the trapped one, (+1/0) lies 0.68 eV above the valence-band top.", "By this method a hole also traps itself in the perfect crystal, by 0.33 eV, so no more than the rest of its depth binds it to the defect.", "Only the nearest neighbours are listed, so longer bonds may be left out. HSE06 often makes so wide a gap too narrow, by a few tenths of an eV or, in the widest, by over 2 eV, so levels may lie further from one edge or both than is given, and one just inside the true gap may be missed. The edges' error also passes into the formation energies of charged states, and of those with a shallow or localised carrier."]}, "run_times": {"this_property": ["Our DFT code, r²SCAN single point, 7 runs: from 5 s (8 atoms, 128 k-points) to 99 s (72 atoms, 1 k-point, spin-polarised) on 4 vCPUs, summing to 6.0 min.", "Our DFT code, HSE06 single point with band energies (8 atoms, 147 k-points, bands at 2 k-points): 20 s on 16 vCPUs (AMD EPYC).", "Our DFT code, r²SCAN single point with band energies, 2 runs (8 atoms, 243 k-points): 4 s (bands at 4 k-points) and 11 s (bands at 19 k-points) on 4 vCPUs.", "Our DFT code, r²SCAN DFPT Γ-point phonons, permittivity and Born charges with their ground state (8 atoms, 200 k-points, further k-points of its own for the field's response): 12 s on 16 vCPUs (AMD EPYC).", "pydefect, finite-size charge corrections, 29 runs: 2 to 4 s each on 4 vCPUs, summing to 76 s.", "Its runs, timed or not, include those on the perfect crystal, and any on an element, but not those behind its hull of competing phases."]}}